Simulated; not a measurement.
{"formula": "Ba2YCu3O6F", "space_group": "Pmmm", "property": "orbital make-up of the electronic states", "method": {"name": "r²SCAN+U (U = 3 eV on Cu), with Löwdin's projections of the states", "program": "our DFT code", "known_error": "In our tests on eleven compounds of Cr to Ni, VASP's U, which acts on other orbitals than our DFT code's, gave the d states 1 to 9 points more of the valence edge, in one made the lowest empty state another band's, and moved the d states' centre up by up to 0.4 eV and the anion's p down by up to 0.6 in the five where those were compared, while another choice of orbitals often changes a share by 10 to 60% of itself."}, "notes": ["Our DFT code projects the states on free atoms' orbitals, made orthogonal by Löwdin's method, and our own script averages over energy, so counts and shares are approximate.", "A shell's centre is the mean energy of the middle 80% of its filled states, over all its element's atoms, and its marks are the means around their 10% and 90% points. Its count includes its share of the bonds, so a formally empty shell has one too.", "What a shell has below the lowest energy that is counted, as in the 2s bands of N, O and F, is left out, so its count can be short.", "Energies are from the valence-band top, and states are counted down to −12 eV, or −17 for Ba 5p. A shell may have gaps between its marks, so its centre is a mean and needn't be a level. Weight in a distant band can pull a mark far out, and the centre too.", "The U lowers the filled states of the shell that it acts on and raises the empty ones, so these figures depend on its size.", "The shares of the highest filled and the lowest empty state are means over any states that are degenerate with them. Those within 0.3 eV can differ, since a flatter band nearby can outweigh that state.", "The rest of the states lies in shells that aren't named, such as most elements' outer s, or in no orbital, as between the atoms. Most metals' empty p shells aren't projected on, so their neighbours' counts and shares take in part of that weight.", "The empty d shell of Ba is projected on for the shares, and not for the counts.", "The d shells of Ba and Y are wide enough to take in part of the neighbours' states, so their weight in the filled states can be too high.", "These states are calculated without spin–orbit coupling, which would split Ba 5p.", "The remaining notes are on the crystal's structure and ground state.", "In our tests on ten oxides and oxychlorides of divalent Cu, the gap in r²SCAN with a U missed measured ones by 0.4 eV on average, and was from 1.0 too narrow to 0.4 too wide.", "r²SCAN+U can choose the wrong magnetic order, or give one to a crystal that really has none."], "caution": "The crystal's structure or ground state is in some doubt; see the notes after the results.", "values": {"filled_shells": {"Ba 5p": {"electrons_per_atom": 5.9, "centre_eV": -11.14, "lower_mark_eV": -11.4, "upper_mark_eV": -10.1}, "Y 4d": {"electrons_per_atom": 1.2, "centre_eV": -3.26, "lower_mark_eV": -5.7, "upper_mark_eV": -1.5}, "Cu 3d": {"electrons_per_atom": 9.2, "centre_eV": -3.9, "lower_mark_eV": -5.7, "upper_mark_eV": -1.6}, "O 2p": {"electrons_per_atom": 5.2, "centre_eV": -2.27, "lower_mark_eV": -5.2, "upper_mark_eV": -0.7}, "F 2p": {"electrons_per_atom": 5.7, "centre_eV": -5.61, "lower_mark_eV": -7.4, "upper_mark_eV": -3.4}}, "shares_within_0.3_eV_of_the_valence_band_top_percent": {"O 2p": 77, "Cu 3d": 16, "Ba 5d": 2, "the rest": 5}, "shares_within_0.3_eV_of_the_conduction_band_bottom_percent": {"Cu 3d": 58, "O 2p": 18, "F 2p": 9, "Ba 5d": 3, "Y 4d": 1, "the rest": 11}, "shares_of_the_highest_filled_state_percent": {"O 2p": 75, "Cu 3d": 20, "Ba 5d": 1, "Y 4d": 1, "the rest": 3}, "shares_of_the_lowest_empty_state_percent": {"Cu 3d": 69, "O 2p": 14, "Y 4d": 1, "the rest": 15}}, "structure": {"cell": {"a": 3.808, "b": 3.944, "c": 11.876}, "sites": [["Ba", "2q", 0, 0, 0.3037], ["Y", "1a", 0, 0, 0], ["Cu", "1h", 0.5, 0.5, 0.5], ["Cu", "2t", 0.5, 0.5, 0.1385], ["O", "2r", 0, 0.5, 0.1191], ["O", "2s", 0.5, 0, 0.1212], ["O", "2t", 0.5, 0.5, 0.3436], ["F", "1d", 0.5, 0, 0.5]], "relaxed_in": "r²SCAN+U (U = 3 eV on Cu)", "starting_structure": "a calculated one from the Alexandria database"}, "ground_state": {"method": "r²SCAN+U", "program": "our DFT code", "energy_above_hull_meV_per_atom": 64, "magnetic_order": "antiferromagnetic"}, "notes_on_the_results": {"notes": ["The highest energy at which Ba 5p holds most of the states is −10.61 eV, and the next band begins 2.75 eV above that.", "The remaining notes are on the crystal's structure and ground state.", "The electrons with a U may settle in several states, and this is the lowest that a search found in this cell."]}, "run_times": {"this_property": ["Our DFT code, r²SCAN+U single point with density of states, 2 runs (26 atoms, 5×5×5 k-mesh, 11×11×11 k-mesh for the density of states, spin-polarised): 4.6 to 7.1 min each on 16 vCPUs (AMD EPYC).", "Of these, the runs added for the analysis of the shells (methods run: r²SCAN+U) used 73 vCPU-minutes.", "Of these, the runs added for the analysis of the band edges (methods run: r²SCAN+U) used 1.9 vCPU-hours.", "A calculation may also rest on runs that weren't added for it."]}}